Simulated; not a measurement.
{"formula": "BaSnRuO6", "space_group": "P-31c", "property": "band gap and magnetic moments under pressure", "method": {"name": "r²SCAN, from cells of slightly less and more volume with the shape and atoms relaxed, at 0 K", "program": "dft", "known_error": "In our tests of r²SCAN on nine mostly stiff crystals without moments, the gap's dE/d ln V was on average 1.0 eV from the measured one and its dE/dP 7 meV per GPa, though a soft crystal's error per GPa can be many times that, and those tests say nothing of a magnet's slopes."}, "notes": ["The slopes leave out spin–orbit coupling, which can change them.", "The remaining notes are on the crystal's structure and ground state.", "The magnetic orders were compared without spin–orbit coupling, which is strong on Ru, and can change which is lowest.", "r²SCAN can choose the wrong magnetic order, or give one to a crystal that really has none."], "caution": "Some of these results are doubtful; see the notes after them.", "values": {"gap_slope_with_pressure_meV_per_GPa": 2.8, "gap_slope_with_log_volume_eV": -0.21, "least_direct_gap_slope_with_log_volume_eV": -0.16, "log_moment_slope_with_log_volume": 0.15, "hydrostatic_bulk_modulus_GPa": 76.5}, "structure": {"cell": {"a": 5.354, "c": 11.311}, "sites": [["Ba", "2b", 0, 0, 0], ["Sn", "2c", "1/3", "2/3", 0.25], ["Ru", "2d", "2/3", "1/3", 0.25], ["O", "12i", 0.0203, 0.4035, 0.6513]], "relaxed_in": "r²SCAN", "starting_structure": "a calculated one from the Alexandria database"}, "ground_state": {"method": "r²SCAN", "program": "dft", "energy_above_hull_meV_per_atom": 86, "band_gap_eV": 0.43, "band_gap_with_spin_orbit_eV": 0.43, "magnetic_order": "antiferromagnetic"}, "notes_on_the_results": {"notes": ["With 2% less and more volume (steps of 0.02 in ln V), and the shape and atoms relaxed, in the same magnetic order, the pressure changes by +1.59 and −1.47 GPa, which is a bulk modulus of 76.5 GPa. Each 1% of volume changes a by 0.15% and c by 0.70%.", "The r²SCAN gap changes by +6 meV when squeezed and by −3 meV when stretched, so dE/d ln V is −0.21 eV and dE/dP is 2.8 meV per GPa. The two sides differ, so that slope is rough.", "The least direct gap changes by +5 meV when squeezed and by −2 meV when stretched, so its dE/d ln V is −0.16 eV and its dE/dP is 2.1 meV per GPa. The two sides differ, so that slope is rough.", "The integral of the spin density's size, which is 0.23 μB per atom, changes by −0.32% when squeezed and by +0.28% when stretched, so d ln m/d ln V is 0.15.", "In this method a strain lowers the structure's energy, so it is mechanically unstable, and these results are for it with its symmetry kept.", "A slope of under 1 eV in the volume is within the method's error, so even its sign is unsure.", "The remaining notes are on the crystal's structure and ground state.", "In its magnetic order, a distortion strains the crystal by up to 2.4% and shifts atoms by up to 0.06 Å, which is averaged out in the structure that is given.", "Without a U, the gap in r²SCAN of a compound with moments on an open d shell can be several times too narrow."]}, "run_times": {"this_property": ["r²SCAN relaxation in a fixed cell, 7 runs (36 atoms, 72 k-points, spin-polarised): from 40 s (1 step) to 2.0 min (7 steps) on 16 vCPUs (AMD EPYC), summing to 9.7 min.", "r²SCAN single point with band energies, 3 runs (36 atoms, 72 k-points, bands at 17 k-points, spin-polarised): 41 to 56 s each on 16 vCPUs (AMD EPYC), summing to 2.3 min.", "Together these used 3.2 vCPU-hours."]}}